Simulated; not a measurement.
{"formula": "Be2Ge2As3P", "space_group": "C2", "property": "point defect", "of": {"defect": "Al on Be's site"}, "method": {"name": "HSE06 supercell at one k-point, with the atoms held where r²SCAN left them after a search in PBEsol, and corrected for its size", "program": "VASP 6.6.1, with our DFT code for the band gap and the permittivities, and pydefect 0.10.1 for the correction", "known_error": "Twenty donors' levels were 0.13 eV from measured ones on average, but the eight deeper than 0.1 eV were 0.3 off and the worst 1.2."}, "notes": ["Charges from +1 to −1 were calculated, in a supercell of 48 atoms whose images lie 10.0 Å apart. There, at one mean-value k-point, away from Γ, VASP relaxed eight defect structures with PBEsol, and then, with r²SCAN, the best at each charge that the defect held. A relaxation stops, often at its first step in the second functional, once it is predicted to gain under 4 meV more in the first or 8 meV in the second, and that gain is counted. One that runs out of steps may have up to 50 meV left. The size correction (after Kumagai and Oba) uses a static permittivity of 11.7 to 12.0 by axis.", "Only the nearest neighbours are listed, so longer bonds may be left out.", "A shallow level's depth isn't the hybrid's own, since the model takes its mass and permittivity from the study in r²SCAN."], "caution": "Some of these results are doubtful; see the notes after them.", "structure": {"cell": {"a": 11.984, "b": 5.35, "c": 5.342, "beta": 116.46}, "sites": [["Be", "4c", 0.1216, 0, 0.8631], ["Ge", "4c", 0.1235, 0.4864, 0.379], ["As", "2a", 0, 0.7696, 0], ["As", "4c", 0.2501, 0.2428, 0.2199], ["P", "2b", 0, 0.2189, 0.5]], "relaxed_in": "r²SCAN", "starting_structure": "a calculated one from the Open Quantum Materials Database"}, "values": {"host_band_gap_eV": 1.33, "stable_charges": [1, 0], "transition_levels": [{"charges": "+1/0", "above_valence_band_eV": 1.29, "below_conduction_band_eV": 0.04, "kind": "shallow donor"}]}, "ground_state": {"method": "r²SCAN", "program": "our DFT code", "energy_above_hull_meV_per_atom": 3, "magnetic_order": "none"}, "notes_on_the_results": {"notes": ["VASP then ran HSE06 on two of the defect's structures and on the perfect cell, with the atoms held. Those are the states that were stable in r²SCAN or might become so, and the hybrid hasn't tested any other charge. The valence-band top is the perfect cell's highest level, moved by r²SCAN's step from its k-point to the true top, and the gap of 1.3 eV is HSE06's by our DFT code.", "As the Fermi level rises through the gap, the defect's charge goes from +1 to 0. (+1/0) is shallow: no deeper state of its electron was found, and a hydrogen-like model with a calculated band mass of 0.36 free-electron masses binds it by roughly 0.035 eV. No negative state was found to be stable in the gap.", "Counting from the valence-band top, the study from r²SCAN's energies, in the same gap, has (+1/0) shallow, about 0.035 eV from the conduction-band bottom by a hydrogen-like model.", "At a charge of +1, it has 1 P at 2.33 Å and 3 As at 2.40 Å, where Be had 1 P at 2.18 Å and 3 As at 2.26 Å.", "In HSE06 some of the charge is in a band at a charge of 0, so that state is left out.", "At a charge of −1 the extra electrons spread widely from each of the search's usual starting structures that settled in PBEsol, whose conduction band lies too low. So four distorted starting structures were relaxed again at a k-point where that band lies 0.33 eV higher. None gave a settled structure with those electrons localised in the gap. A DX centre isn't ruled out.", "These further numbers aren't settled. A state at a charge of 0 isn't counted, since some of the charge is in a band. If it is counted, then by HSE06's own states, at +1 and 0, (+1/0) lies 0.22 eV inside the conduction band. The energy of so spread an electron depends on the cell. At its one k-point, the perfect crystal's lowest empty level lies 0.60 eV above the conduction-band bottom, and the electron gains up to 0.14 eV by exchange with itself.", "The remaining notes are on the crystal's structure and ground state.", "At its size, the gap in r²SCAN is typically 20 to 40% too narrow, by our tests, and can be under half the real one."]}, "run_times": {"this_property": ["Our DFT code, r²SCAN single point (8 atoms, 60 k-points): 11 s on 4 vCPUs (AMD EPYC).", "Our DFT code, HSE06 single point with band energies (8 atoms, 5×5×5 k-mesh, bands at 3 k-points): 99 s on 16 vCPUs (AMD EPYC).", "Our DFT code, r²SCAN single point with band energies (8 atoms, 135 k-points, bands at 4 k-points): 16 s on 4 vCPUs (AMD EPYC).", "Our DFT code, r²SCAN DFPT Γ-point phonons, permittivity and Born charges with their ground state (8 atoms, 128 k-points, 432-point k-mesh for the density and further k-points of its own for the field's response): 1.8 min on 16 vCPUs (AMD EPYC).", "pydefect, finite-size charge corrections, 8 runs: 2 to 3 s each on 4 vCPUs (AMD EPYC), summing to 23 s.", "Its runs, timed or not, include those on the perfect crystal, and the semilocal search for the defect's structures."]}}